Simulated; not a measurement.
{"formula": "BaSrGa2Al2", "space_group": "P4mm", "property": "relaxed structure and formation energy", "method": {"name": "r²SCAN", "program": "dft", "known_error": "On alloys and other crystals with few anions or none in our tests, it missed measured formation enthalpies by 0.05 eV per atom and volumes by 1.5% on average. Its competing phases and elements may have used any of our builds. Put on one zero, their energies agreed within 0.13 meV per atom in nine of ten, but about one magnetic run in fifty ended in another state."}, "notes": ["A learned potential took the relaxation's first steps, and DFT finished it. No distortion of lower symmetry was looked for, except any that an order of spins or orbitals brings, so the crystal may be unstable against one.", "The hull is built from a list of measured and predicted phases of these elements, in the same method. Most of those were relaxed by a learned potential and then loosely by DFT, which in a few left the potential's cell as it was.", "The states at the Fermi level are averaged over about 0.1 eV.", "A label such as Ga1 counts that element's sites, in the structure's order.", "Our list of phases has no other structure of this formula, so none was compared."], "values": {"formation_energy_eV_per_atom": -0.45, "energy_above_hull_meV_per_atom": 13, "cohesive_energy_eV_per_atom": 3.23, "band_gap_eV": 0.0, "states_at_fermi_level_per_eV_per_atom": 0.16, "unenhanced_sommerfeld_coefficient_mJ_per_K2_per_mol_of_atoms": 0.37, "density_g_per_cm3": 4.37, "volume_Å3_per_atom": 26.48, "magnetic_order": "none", "dimensions_of_bonding": 3, "is_polar": true, "nearest_neighbours_Å": {"Ga–Al": 2.71, "Sr–Ga": 3.27, "Ba–Ga": 3.33}, "neighbours": {"Ba": "5 Ga (4 at 3.33 and 1 at 3.79 Å), 4 Al at 3.48 Å and 4 Sr at 4.26 Å", "Sr": "6 Ga (4 at 3.27, 1 at 4.00 and 1 at 4.06 Å), 4 Al at 3.34 Å and 4 Ba at 4.26 Å", "Ga1": "4 Al at 2.73 Å, 4 Sr at 3.27 Å and 1 Ba at 3.79 Å", "Ga2": "4 Al at 2.71 Å, 4 Ba at 3.33 Å and 2 Sr at 4.00 and 4.06 Å", "Al": "4 Ga (2 at 2.71 and 2 at 2.73 Å), 4 Al at 3.14 Å, 2 Sr at 3.34 Å and 2 Ba at 3.48 Å [distorted cuboctahedron]"}, "lowest_mixture_of_other_formulas": [{"formula": "BaSr2Ga2Al3", "space_group": "P6_3/mmc", "share_of_atoms": 0.444, "formation_energy_eV_per_atom": -0.445, "structure_is_from": "our own calculations"}, {"formula": "BaGaAl", "space_group": "P4/nmm", "share_of_atoms": 0.25, "formation_energy_eV_per_atom": -0.458, "structure_is_from": "Alexandria"}, {"formula": "SrGa2", "space_group": "P6/mmm", "share_of_atoms": 0.167, "formation_energy_eV_per_atom": -0.602, "structure_is_from": "the Materials Project"}, {"formula": "BaGaAl3", "space_group": "I4mm", "share_of_atoms": 0.139, "formation_energy_eV_per_atom": -0.362, "structure_is_from": "Alexandria"}], "energy_above_that_mixture_meV_per_atom": 13}, "structure": {"cell": {"a": 4.441, "c": 8.056}, "sites": [["Ba", "1a", 0, 0, 0], ["Sr", "1b", 0.5, 0.5, 0.3573], ["Ga", "1a", 0, 0, 0.4708], ["Ga", "1b", 0.5, 0.5, 0.8613], ["Al", "2c", 0.5, 0, 0.6677]], "relaxed_in": "r²SCAN", "before_relaxation": {"source": "a calculated one from the Open Quantum Materials Database", "space_group": "P4mm", "cell": {"a": 4.474, "c": 8.122}, "sites": [["Ba", "1a", 0, 0, 0], ["Sr", "1b", 0.5, 0.5, 0.3617], ["Ga", "1a", 0, 0, 0.4744], ["Ga", "1b", 0.5, 0.5, 0.8655], ["Al", "2c", 0.5, 0, 0.6707]]}}, "notes_on_the_results": {"notes": ["The formation energy is relative to bcc Ba, fcc Sr (ferromagnetic in r²SCAN, unlike the real metal; the moments lower that metal by about 8 meV per Sr atom), α-Ga and fcc Al.", "No moments survive from a start with parallel spins.", "Its electrons could fill whole bands, but these overlap the next by at least 0.71 eV."]}, "run_times": {"relaxation_and_ground_state": ["The learned potential PET-MAD, first guess at the structure, which DFT may not use (6 atoms): 8 s on 4 vCPUs (AMD EPYC).", "r²SCAN single point, 4 runs (6 atoms): from 8 s (192 k-points, light settings) to 14 s (576 k-points) on 4 vCPUs (AMD EPYC), summing to 43 s.", "r²SCAN relaxation (6 atoms, 216 k-points, 5 steps): 15 s on 4 vCPUs (AMD EPYC).", "r²SCAN single point with band energies, 3 runs (6 atoms, 294 k-points): from 11 s (bands at 7 k-points) to 17 s (bands at 148 k-points) on 4 vCPUs (AMD EPYC), summing to 40 s.", "r²SCAN single point with band energies (6 atoms, 294 k-points, bands at 419 k-points): 11 s on 16 vCPUs (AMD EPYC).", "Together these used 10 vCPU-minutes."]}}